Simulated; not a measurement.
{"formula": "GdNi4P2", "space_group": "P4_2/mnm", "property": "electric field gradients and quadrupole couplings", "method": {"name": "r²SCAN", "program": "our DFT code", "known_error": "In our tests on 74 crystals, none a known magnet or with a U, 83 quadrupole couplings lay typically 10% from the measured ones, but small ones can be far off, and in four salts with nearly degenerate d orbitals Fe's Mössbauer splittings were mostly 1.6 to 3 times too large."}, "notes": ["The gradients are for atoms at rest. Vzz is the tensor's principal value of largest size. A coupling is the size of eQVzz/h, for the isotope's tabulated quadrupole moment Q (Stone, IAEA, INDC(NDS)-0833, 2021).", "Spin–orbit coupling is left out, which can move the gradients at and beside Gd. In our tests it moved some heavy elements' by next to nothing, and Bi's in Bi₂Se₃ by over half.", "The gradient at Ni is less sure than the known error says. In our repeats of gradients over 0.3 × 10²¹ V/m² that passed our other checks, our DFT code's and VASP's sizes differed by over a quarter at 17 of 48 sites of Ni and 12 of 44 of Ir, against 4% of all others.", "The gradient at Gd is less sure than the known error says: in our tests on three metals, Gd's was 0.4 to 1.6 times the measured one.", "The gradients are those of the magnetic state, whose order, uneven filling of the orbitals or slight distortion can give a site a gradient or an asymmetry that the structure's symmetry forbids. Where it makes a site's atoms differ, the largest is given. An NQR line leaves out the hyperfine field of that order, which would split it.", "The remaining notes are on the crystal's structure and ground state.", "r²SCAN can choose the wrong magnetic order in a metal."], "caution": "Some of these results are doubtful; see the notes after them.", "values": {"sites": {"Gd": {"Vzz_1e21_V_per_m2": -7.09, "asymmetry": 0.07, "Vzz_axis": "at right angles to c (towards a neighbouring P)", "isotope": "155Gd", "quadrupole_coupling_size_MHz": 218, "highest_NQR_line_MHz": 109}, "Ni": {"Vzz_1e21_V_per_m2": -1.74, "asymmetry": 0.17, "isotope": "61Ni", "quadrupole_coupling_size_MHz": 6.81, "highest_NQR_line_MHz": 3.42}, "P": {"Vzz_1e21_V_per_m2": 2.85, "asymmetry": 0.82}}}, "structure": {"cell": {"a": 7.098, "c": 3.575}, "sites": [["Gd", "2a", 0, 0, 0], ["Ni", "8i", 0.162, 0.5847, 0], ["P", "4f", 0.2791, 0.2791, 0]], "relaxed_in": "r²SCAN", "starting_structure": "a calculated one from the Open Quantum Materials Database"}, "ground_state": {"method": "r²SCAN", "program": "our DFT code", "energy_above_hull_meV_per_atom": 17, "magnetic_order": "antiferromagnetic"}, "notes_on_the_results": {"notes": ["Among the atoms of Gd, Vzz lies along 2 different directions.", "At Ni and P, a coarser mesh of k-points may change the gradient by up to a quarter, or by 0.04 × 10²¹ V/m² where it is small.", "Where the asymmetry is near 1, Vzz's sign and axis say little."]}, "run_times": {"this_property": ["Our DFT code, r²SCAN single point with electric field gradients, 2 runs (14 atoms, spin-polarised): 67 s (504 k-points) and 99 s (1,078 k-points) on 16 vCPUs (AMD EPYC)."]}}